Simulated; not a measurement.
{"series": "On bare amorphous HfO₂, one Hf atom takes 1 of an anionic ligand", "what_changes": "the ligand", "about": "These values are gathered from the members' own records, and the series may have further members that aren't given here. A pair of members is compared in the methods that have both. The methods disagree on it if two put it in opposite orders, each by more than any stated margin, and it's otherwise too close to tell if one is within that margin. Signs are counted likewise. A percentage is null where the mean size is within the margin. Agreement between methods doesn't show that they're right.", "quantities": [{"quantity": "the energy to take up the last ligand from its acid, in eV", "methods_and_checks": ["A model of a step in thermal atomic layer etching. Materials and reagents are varied systematically, so this pair needn't be a known or workable etch. Each value is the energy of its equation's right side less the left, so a large positive one is a very unfavourable step. What isn't in square brackets is a gas. Each gas is the one written molecule, though some would condense or form dimers, as those of Al and Ga do strongly. Plane-wave PAW DFT, with no zero-point terms. Learned potentials proposed the structures, r²SCAN+rVV10 converged them, and any other method is a single point on those. RPBE has no dispersion term, so can put a state that dispersion binds, as it does a large adsorbed molecule, far too high. This sort missed our check against whether acetylacetone etches oxide powders continuously, a little or not at all, which tests only an order. Over 9 cases, the energy of an atom's whole removal from one flat face in r²SCAN+rVV10 put 7 of 20 like pairs (35%) in the measured order, where the mark was 75% and chance gives 50%. So these energies alone don't tell which oxides an acid etches. No other acid was tested. Split afterwards, 4 of 6 pairs of one valence were right, but only 3 of the other 14. The likely reason is that these energies lack the entropy of the gas that is used up, and so favour a metal that takes more ligands. With two or more ligands on the atom, one search alone can miss a far lower form. "], "members": [{"member": "CF₃COO", "note": "[surface] + CF₃COOH → [Hf with 1 CF₃COO, 1 H]. Its own record lists a doubt.", "r²SCAN+rVV10": -3.2, "HSE06-D3(BJ)": -3.0, "rev-vdW-DF2": -2.72, "ωB97M-V": -3.33}, {"member": "CH₃COO", "note": "[surface] + CH₃COOH → [Hf with 1 CH₃COO, 1 H]. Its own record lists a doubt.", "r²SCAN+rVV10": -2.93, "HSE06-D3(BJ)": -2.85, "rev-vdW-DF2": -2.55, "RPBE": -1.34, "ωB97M-V": -3.08}, {"member": "HCOO", "note": "[surface] + HCOOH → [Hf with 1 HCOO, 1 H]. Its own record lists a doubt.", "r²SCAN+rVV10": -2.89, "HSE06-D3(BJ)": -2.79, "rev-vdW-DF2": -2.49, "RPBE": -1.6, "ωB97M-V": -2.93}, {"member": "Me₂amd", "note": "[surface] + H(Me₂amd) → [Hf with 1 Me₂amd, 1 H]. Me₂amd is N,N'-dimethylacetamidinate. Its own record lists a doubt.", "r²SCAN+rVV10": -2.68, "HSE06-D3(BJ)": -2.75, "rev-vdW-DF2": -2.28, "RPBE": -0.79, "ωB97M-V": -2.8}, {"member": "OCH₃", "note": "[surface] + CH₃OH → [Hf with 1 OCH₃, 1 H]. Its own record lists a doubt.", "r²SCAN+rVV10": -2.43, "HSE06-D3(BJ)": -2.42, "rev-vdW-DF2": -2.18, "RPBE": -1.45, "ωB97M-V": -2.49}, {"member": "acac", "note": "[surface] + Hacac → [Hf with 1 acac, 1 H]. acac is acetylacetonate. Its own record lists a doubt.", "r²SCAN+rVV10": -3.21, "HSE06-D3(BJ)": -3.22, "rev-vdW-DF2": -2.75, "RPBE": -1.45, "ωB97M-V": -3.36}, {"member": "acnac", "note": "[surface] + Hacnac → [Hf with 1 acnac, 1 H]. acnac is 4-iminopent-2-en-2-olate. Its own record lists a doubt.", "r²SCAN+rVV10": -3.05, "HSE06-D3(BJ)": -3.12, "rev-vdW-DF2": -2.63, "RPBE": -1.23, "ωB97M-V": -3.18}, {"member": "hfac", "note": "[surface] + Hhfac → [Hf with 1 hfac, 1 H]. hfac is hexafluoroacetylacetonate. By a learned potential, the surface with 1 hfac on its Hf atom and 1 H on its O atoms is metastable by about 1.4 eV. Its own record lists a doubt.", "r²SCAN+rVV10": -3.4, "HSE06-D3(BJ)": -3.37, "rev-vdW-DF2": -2.92, "RPBE": -1.66, "ωB97M-V": -3.49}, {"member": "tfac", "note": "[surface] + Htfac → [Hf with 1 tfac, 1 H]. tfac is trifluoroacetylacetonate. Its own record lists a doubt.", "r²SCAN+rVV10": -3.31, "HSE06-D3(BJ)": -3.29, "rev-vdW-DF2": -2.83, "RPBE": -1.54, "ωB97M-V": -3.45}]}]}